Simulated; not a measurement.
{"formula": "Rh2AgSn4", "space_group": "R-3m", "property": "plasma frequency and Fermi velocity", "method": {"name": "r²SCAN", "program": "The DFT code and BoltzTraP2 26.3.1", "known_error": "In our tests on 28 metals, its plasma frequencies missed the measured ones by 13% in the median and were mostly too high, most of all in the magnets Fe and FeSn, at 1.7 and 2.6 times the measured."}, "notes": ["BoltzTraP2 interpolated the bands from 144 irreducible k-points. The sums over the Fermi surface are at 300 K, without spin–orbit coupling. The plasma frequency is Drude's, unscreened. All electrons are taken to have one mean free path λ, which isn't calculated. Correlations that make electrons heavier are left out."], "structure": {"cell": {"a": 4.28, "c": 28.076}, "sites": [["Rh", "6c", 0, 0, 0.0989], ["Ag", "3a", 0, 0, 0], ["Sn", "6c", 0, 0, 0.1984], ["Sn", "6c", 0, 0, 0.3905]], "relaxed_in": "r²SCAN", "starting_structure": "a calculated one from the Alexandria database"}, "values": {"plasma_frequency_eV": 5.69, "rms_fermi_velocity_1e5_m_per_s": 8.35, "resistivity_times_mean_free_path_1e-16_ohm_m2": 12.8, "lowest_plasma_frequency_eV": 3.39, "highest_plasma_frequency_eV": 6.54, "resistivity_times_mean_free_path_along_best_axis_1e-16_ohm_m2": 9.75, "resistivity_times_mean_free_path_along_worst_axis_1e-16_ohm_m2": 35.1}, "ground_state": {"method": "r²SCAN", "program": "dft", "energy_above_hull_meV_per_atom": 59, "magnetic_order": "none"}, "notes_on_the_results": {"notes": ["The plasma frequency is 6.54 eV in the ab plane and 3.39 along c, with a root mean square of 5.69. On their own k-mesh, these sums have 0.38 states per eV and atom at the Fermi level.", "The resistivity times λ is 9.75 × 10⁻¹⁶ Ω m² in the ab plane and 35.1 along c, with a harmonic mean of 12.8."]}, "run_times": {"this_property": ["r²SCAN single point with band energies, 2 runs (7 atoms, 392 k-points): 15 s (bands at 66 k-points) and 21 s (bands at 144 k-points) on 4 vCPUs (AMD EPYC).", "r²SCAN single point with band energies (7 atoms, 392 k-points, bands at 320 k-points): 12 s on 16 vCPUs (AMD EPYC).", "BoltzTraP2, band interpolation and Boltzmann transport, 2 runs (7 atoms, 6 bands): 6 s (66 irreducible k-points) and 8 s (144 irreducible k-points) on 4 vCPUs (AMD EPYC).", "Together these used 6.5 vCPU-minutes."]}}